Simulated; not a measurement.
{"formula": "MgIr2Ge", "space_group": "Cmcm", "property": "optical response and colour of a metal", "method": {"name": "r²SCAN", "program": "dft", "known_error": "In our tests on 21 metals, its reflectance near 633 nm missed the measured one by 4 percentage points in the median, but by 19 to 28 in copper, TiN and AuAl₂, and in an earlier test by 38 in VN."}, "notes": ["The spectrum is that of independent particles, without local fields or spin–orbit coupling. The free electrons' damping isn't calculated, but taken as 0.1 eV. The transitions between bands are smeared by 0.1 eV, and their lifetimes, which would smooth peaks and dips, are left out.", "A reflectance is a flat surface's at normal incidence, and the colour is that of its mirror reflection in daylight. They and ε are means over polarisations. The film is free-standing and has that mean ε, and the sunlight is AM1.5G. The sphere is far smaller than the wavelength, and a value for a range is a mean over photon energy.", "The lowest plasmon is taken as the first energy at which ε₁ rises through zero with an ε₂ under 2, or under 5 if that zero is sharp. The strongest peak of energy loss can lie far higher. Over 8 eV ε₁ often grazes zero, so the plasmon can be many eV wide, and another zero could have counted. Its energy hasn't been tested against measurement."], "values": {"unscreened_plasma_energy_of_free_electrons_eV": 5.07, "least_unscreened_plasma_energy_over_polarisations_eV": 2.73, "polarisation_of_plasmon_and_onset": "along c", "lowest_plasmon_eV": 21.79, "interband_onset_eV": null, "reflectance_percent": {"450 nm": 50, "550 nm": 52, "633 nm": 54, "650 nm": 54}, "permittivity_at_633_nm": {"ε1": -2.7, "ε2": 18}, "interband_ε2": {"0.5 eV": 78, "0.75 eV": 31, "1 eV": 19, "1.25 eV": 12, "1.5 eV": 17, "2 eV": 16, "3 eV": 11, "5 eV": 9.8}, "plasmonic_quality_−ε1/ε2_at_633_nm": 0.15, "colour_CIELAB": {"L*": 77, "a*": 1, "b*": 2, "C*": 2}, "sunlight_absorbed_by_an_opaque_piece_percent": 42, "daylight_through_a_10_nm_film_percent": 30, "width_of_hyperbolic_range_eV": 0.0, "absorption_of_a_small_sphere_in_water_um2_per_um3": {"400 to 700 nm": 16, "700 to 1350 nm": 5.6}, "mean_interband_ε2_from_800_to_2500_nm": 26}, "structure": {"cell": {"a": 2.967, "b": 10.679, "c": 7.51}, "sites": [["Mg", "4c", 0, 0.0241, 0.25], ["Ir", "8f", 0, 0.3683, 0.0264], ["Ge", "4c", 0, 0.7587, 0.25]], "relaxed_in": "r²SCAN", "starting_structure": "a calculated one from the Alexandria database"}, "ground_state": {"method": "r²SCAN", "program": "dft", "energy_above_hull_meV_per_atom": 82, "magnetic_order": "none"}, "notes_on_the_results": {"notes": ["The free electrons' plasma energy is 5.07 eV (5.2 along a, 2.7 along b and 6.5 along c). The plasmon is given for light polarised along c, where the crystal conducts best. That polarisation's ε₁ first rises through zero at 3.82 eV, but with an ε₂ of 6.4 that is too damped to count as a plasmon. The lowest zero that is sharp, or has little loss, is the plasmon at 21.79 eV.", "Up to 8 eV, the mean ε₂ of the transitions between bands has local peaks of 21 at 1.7 eV and 10 at 4.7 eV. For light polarised along c, the ε₂ of the transitions between bands is already over 1 at 0.3 eV, the lowest energy that is looked at, so no onset is given. A clear window, in which it stays under 1 just above the plasmon, is looked for only where the plasmon lies under 5 eV.", "At 633 nm, by axis, ε is −1.9 + 12i along a, 9.2 + 14i along b and −15 + 26i along c. Depending on the polarisation, it reflects 49% along a, 43% along b and 70% along c, a contrast of 28 points by the unrounded values.", "The absorption of a small sphere of it in water has no strong, clear peak between 0.5 and 5 eV, but rises to 43 μm² per μm³ by 5 eV. The sphere's plasmon needs ε₁ near −3.5 and a small ε₂.", "From 0.79 eV to 3.81 eV, ε₁ is negative for one polarisation and positive for another, and that is the widest of several such stretches. But to count as hyperbolic it has to be larger in size than ε₂ in both, and no such range is 0.05 eV wide. Within that stretch it comes nearest at 1.32 eV, where ε is −0.68 + 15i along a, 13 + 14i along b and −24 + 12i along c."]}, "run_times": {"this_property": ["r²SCAN single point with independent-particle optics (8 atoms, 480 k-points, 240-point k-mesh for the optics, 117 bands, k·p interpolation between the k-points): 59 s on 4 vCPUs (AMD EPYC)."]}}